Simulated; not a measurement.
{"formula": "ZrPd5", "space_group": "Cmmm", "property": "surface energy and work function", "of": {"face": "(0 0 1)", "terminations": ["3 Pd, with ZrPd2 at 2.00 Å beneath it as cut", "ZrPd2, with 3 Pd at 2.00 Å beneath it as cut"]}, "method": {"name": "r²SCAN on a slab", "program": "dft", "known_error": "In our r²SCAN tests, work functions were 0.2 eV too low on average and up to 0.7 (37 faces of 16 crystals), and five elements' mean surface energies within 21% of measurement; compounds' are untested."}, "notes": ["The surface stress is rough: in our test on one face of a metal, it went from 0.8 to 1.9 N/m with the mesh and the thickness.", "The cut breaks 34.0 Pd–Pd (2.78 to 2.83 Å) and 17.0 Zr–Pd (2.80 to 2.83 Å) bonds per nm², for the two new faces together.", "The slab's two sides differ, so its energy and stress are their means, and any pair of numbers is in the order of the terminations.", "The slab is bare and stoichiometric. A learned potential (PET-OMat) chose its cut and starting positions, from which r²SCAN relaxed it, with its middle held. A reconstruction may have been missed, and no other thickness was tried."], "structure": {"cell": {"a": 4.002, "b": 11.763, "c": 4.001}, "sites": [["Zr", "2a", 0, 0, 0], ["Pd", "2c", 0.5, 0, 0.5], ["Pd", "4i", 0, 0.3359, 0], ["Pd", "4j", 0, 0.1671, 0.5]], "relaxed_in": "r²SCAN", "starting_structure": "a calculated one from the Open Quantum Materials Database", "slab": {"atoms": 24, "thickness_A": 16.0, "surface_cell": {"a": 4.0, "b": 6.21, "gamma": 108.8}}}, "values": {"mean_surface_energy_J_per_m2": 1.86, "work_function_eV": [4.72, 4.34], "mean_tensile_surface_stress_averaged_over_directions_N_per_m": 2.0, "outer_atoms_move_out_from_slab_middle_A": [{"Pd": -0.07}, {"Zr": -0.1, "Pd": -0.01}]}, "ground_state": {"method": "r²SCAN", "program": "dft", "energy_above_hull_meV_per_atom": 0, "magnetic_order": "none"}, "run_times": {"this_property": ["The learned potential PET-OMat, first guess at the structure, which DFT may not use (6 atoms): 9 s on 4 vCPUs (Intel Xeon).", "The learned potential PET-OMat, screening and relaxations of candidate slabs, 3 runs (at most 112 atoms): from 27 s to 86 s (both of those: 1 face) on 16 vCPUs, summing to 3.3 min.", "r²SCAN relaxation in a fixed cell, 4 runs (cell with vacuum): from 16 s (18 atoms, 81 k-points, 6 steps) to 2.1 min (48 atoms, 27 k-points, 4 steps) on 16 vCPUs, summing to 4.4 min.", "r²SCAN single point, 8 runs: from 9 s (6 atoms, 3,332 k-points) to 1.8 min (48 atoms, 70 k-points, cell with vacuum) on 16 vCPUs, summing to 5.4 min.", "Together these used 3.5 vCPU-hours.", "These runs were for 4 cuts of its faces together."]}}